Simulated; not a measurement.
{"formula": "Zr4C3As", "space_group": "P6_3/mmc", "property": "plasma frequency and Fermi velocity", "method": {"name": "r²SCAN", "program": "The DFT code and BoltzTraP2 26.3.1", "known_error": "In our tests on 28 metals, its plasma frequencies missed the measured ones by 13% in the median and were mostly too high, most of all in the magnets Fe and FeSn, at 1.7 and 2.6 times the measured."}, "notes": ["BoltzTraP2 interpolated the bands from 560 irreducible k-points. The sums over the Fermi surface are at 300 K, without spin–orbit coupling. The plasma frequency is Drude's, unscreened. All electrons are taken to have one mean free path λ, which isn't calculated. Correlations that make electrons heavier are left out."], "values": {"plasma_frequency_eV": 3.84, "rms_fermi_velocity_1e5_m_per_s": 6.05, "resistivity_times_mean_free_path_1e-16_ohm_m2": 20.6, "lowest_plasma_frequency_eV": 2.03, "highest_plasma_frequency_eV": 4.48, "resistivity_times_mean_free_path_along_best_axis_1e-16_ohm_m2": 15.1, "resistivity_times_mean_free_path_along_worst_axis_1e-16_ohm_m2": 74.0}, "structure": {"cell": {"a": 3.412, "c": 23.389}, "sites": [["Zr", "4e", 0, 0, 0.1676], ["Zr", "4f", "1/3", "2/3", 0.0557], ["C", "2a", 0, 0, 0], ["C", "4f", "1/3", "2/3", 0.6174], ["As", "2c", "1/3", "2/3", 0.25]], "relaxed_in": "r²SCAN", "starting_structure": "a calculated one from the Open Quantum Materials Database"}, "ground_state": {"method": "r²SCAN", "program": "dft", "energy_above_hull_meV_per_atom": 2, "magnetic_order": "none"}, "notes_on_the_results": {"notes": ["The plasma frequency is 4.48 eV in the ab plane and 2.03 along c, with a root mean square of 3.84. On their own k-mesh, these sums have 0.23 states per eV and atom at the Fermi level.", "The resistivity times λ is 15.1 × 10⁻¹⁶ Ω m² in the ab plane and 74.0 along c, with a harmonic mean of 20.6."]}, "run_times": {"this_property": ["r²SCAN single point with band energies, 7 runs (16 atoms, 288 k-points): from 9 s (bands at 48 k-points) to 27 s (bands at 320 k-points) on 16 vCPUs (AMD EPYC), summing to 2.4 min.", "BoltzTraP2, band interpolation and Boltzmann transport, 4 runs (16 atoms, 7 bands): from 5 s (80 irreducible k-points) to 7 s (560 irreducible k-points) on 4 vCPUs (AMD EPYC), summing to 23 s.", "Together these used 39 vCPU-minutes."]}}